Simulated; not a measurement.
{"film": "Ir", "face": "Ir(111)", "precursor": "Ir(CH2CHCH2)3", "co_reactants": ["HCHO"], "about": "A calculated cycle of thermal atomic layer deposition (ALD), in growth on one face of the film itself, so it says nothing of nucleation on another material. Its values are calculated, and use a measurement only where they say so. The precursor and the process may never have been tried, and volatility wasn't calculated. * marks an adsorbed species, (g) a gas and (s) a solid. Formulas show which atoms are joined, and no multiple bonds.", "caveat": "In rev-vdW-DF2's tests of this slab with Cl, CO and an adatom, a finer k-mesh than the energies' moved an energy of adsorption by up to 0.02 eV (1.0%), a wider cell (where the site was the same) by 0.05 eV (2.3%), and more held layers by 0.06 eV (2.9%), where the percentages are of those energies' mean size.", "series": ["Thermal ALD on Ir(111) with HCHO, in which the metal's precursor changes", "Thermal ALD on Ir(111) from Ir(CH2CHCH2)3, in which the co-reactant changes", "Thermal ALD from Ir(CH2CHCH2)3 and HCHO, in which the film or its face changes"], "conditions": "Ir(CH2CHCH2)3 at 10 Pa for 2 s, then HCHO at 100 Pa for 10 s, each followed by 5 s in vacuum.", "method": {"slab": "The slab was cut from the crystal at rev-vdW-DF2's lattice (a = 3.859 Å), and is 11.1 Å thick, with its lowest 67% of atoms held.", "dft": "Plane-wave PAW DFT in our DFT code. Each adsorbed fragment and each step was calculated alone on a slab about 11 to 14 Å wide. Learned potentials proposed poses and paths, and rev-vdW-DF2 gave the structures and the adsorbates' harmonic vibrations. r²SCAN+rVV10, optB88-vdW and RPBE are single points on those. optB88-vdW is close kin to rev-vdW-DF2, so their agreement shows little. RPBE has no dispersion, and can leave a molecule unbound on those structures, which acts as a false barrier to its landing, so its kinetics means little for bulky precursors.", "network": "The steps were listed by rule: the loss of each ligand, the scissions of small fragments, chosen transfers of H and of ligands, and the ways to volatile products. A step outside that list may be faster. A metal complex or silane that any of our cycles doses is taken only in the pose in which it lands, even where a step makes it on the face. Some have a form that is lower by 0.2 to about 2 eV, so such a step can be far too slow. A larger ligand breaks down only by the one or two routes that a rough search with the learned potential PET-MAD found easiest, and takes H in one order. That choice matters: for one Ru precursor, adding other cycles' carbon fragments cut the growth 7 to 600 times, and the precursor's own deposition thousands of times.", "rates": "Harmonic transition-state theory, on the adsorbates' own modes less a saddle's lowest, with those under 50 cm⁻¹ raised to that, and ideal gases with their full entropy. There's no tunnelling, and equivalent paths count once. Diffusion and a molecule's landing in its adsorbed state are assumed to have no barrier. An atom joins or leaves a solid, with no barrier, as a bare adatom. On a flat face a lone one usually lies well above the solid, so the last ligand may leave more easily at a real step or island. A metal atom can also do so with one of the face's O, as at a kink, and in a further run with one halogen. Either can give etching, which may or may not be real. Where DFT's layers of a compound film's own elements, or of Al or Zn, gather into islands, atoms also pass straight between those and the solids, which can speed etching as well as growth, though a step's values are a lone adatom's. Other atoms first have to leave theirs.", "simulation": "Our own mean-field rate equations, with 15 sites a nm² and nothing fitted to measurements, ran from the clean face for up to 100 cycles. Residues can go on building up for thousands, so even a growth that isn't marked as still changing may later fall, or stop. By-products never return, one with a metal, Si or B but no C or H leaves no faster than its vapour pressure in that functional allows (where it isn't also a reactant, and the calculated solids and 100 Pa of O2 can make it up; RPBE's is often many powers of ten above the others', and can give false etching), and the face keeps its structure. In a cycle, residues stay on top and block the face, and a solid that their chemical potentials favour is only noted. The precursor was also run by itself, on the steps that all its cycles on this face share, and once more with its metal's carbides, nitrides, oxides and phosphides free to grow and one atomic layer of the film within reach. Any carbon of its own can also become graphite, with no barrier, in a third such run, and in no other. In those three its own O, and its N except on a nitride, are crowded as its other fragments are. No other solid has a surface of its own, so the model can miss the growth of an oxide that ends a real window. The cycles ended sooner only where they repeated exactly, or were very slow to integrate. Any others are marked as still changing if their deposit varied by over 5% plus 0.005 atoms a nm² in the last 30, unless they swing. A swing's mean can depend on the time steps. Bare foreign adatoms that are under 1e-20 a site name no solid, unless the face also holds islands of them, or bare carbon chains.", "crowding": "A fragment's binding weakens as in DFT's layers of it, or of one with the same two or more atoms other than H, and steeply beyond the densest, which a small cell can make too sharp for a large ligand. Any other, and NH3, is raised by the layer's spreading pressure times its van der Waals footprint, and if it's volatile by at most its binding. Any attraction in DFT's layers is left out, unless single atoms gather into islands. A gas with a calculated vapour pressure counts as volatile above 1e-4 Pa, a sharp switch that can itself start or stop the growth. Only this cycle's own layers lend their curves, so another cycle on this face may crowd the same fragment differently. A molecule that may lie on top of the layer takes almost no room, so one that evaporates slowly can pile up past a layer. A metal complex's saddle is raised as its reactants are, and any other by the mean of its two sides. There are no hydrogen bonds between unlike species, so NH3 and H2O are hindered too much. In 5678 of our rev-vdW-DF2 calculations of a fragment or a saddle in a layer of another, made after this rule was chosen, the mean rise was 0.52 eV, and 0.80 eV by this rule, whose mean error was 0.50 eV (77% of the rises' mean size). 40% of those layers were of O, CO, Cl or F, and 75% on pure metals. A full layer can jam, since a step's products need their whole size in it, which can give a false lack of growth. Growth can be very sensitive to those sizes: making one residue 7% smaller cut one cycle's a hundredfold, and giving fragments that differ only in H their own sizes, in place of one, moved some onsets by over 200 K, in several functionals alike. The model also assumes that H crowds only H, that bare metal atoms crowd only each other, that a co-reactant's own O, N, halogen, Si, B, Al or Zn species crowd only each other (but for O beside a halide or oxide precursor), and that all the rest crowd each other. In DFT's layers those groups do crowd each other. The assumption stands in for a real layer's defects and for reactions on top of it, so the groups' amounts can add up to more than a real face holds. One further run has a single group. Where a layer was calculated in two cells, and its lone fragment binds more strongly in the wider one than in the narrower, that gain is left out, as is any smaller repulsion."}, "checks_against_measurements": ["This model missed our pass mark against published processes (70% of each outcome right, and temperatures within 50 K, better than guessing their median and 75% in order). So did an earlier version, whose cases guided its changes. It ran at its own doses, on flat faces, and is fitted to no case, but wasn't built blind to any. Growth counted, self-limited or not, at any temperature that the paper tried, unless one foreign solid stayed favoured. The figures are rev-vdW-DF2's. Its new cases are too few for a pass. Of 6 processes that grew the metal, it grew it in 3, but all of those are just old cases with one more dose. In 6 that grew an oxide or a nitride, it grew no metal, but nothing else either. For 7 precursors, its temperatures of decomposition were a mean 219 K from the published ones (42% of the absolute temperature; +162 K with its sign), or 120 K (23%; +40 K) if their carbon can become graphite, against 85 K for guessing their median. Many of the published ones are only upper bounds, and one is disputed. On the old cases, which are no test of the changes, it grew the metal in 19 of the 24 that did (RPBE in 4, and rev-vdW-DF2 in 2 if every adsorbate crowds every other), and wrongly in 3 of the 11 that didn't. It was off by 78 K (16%; +58 K) in 18 lowest reported temperatures of growth, against 47 K for guessing, and by 267 K (50%; +255 K) in 8 of decomposition, or 126 K (24%; +37 K) with graphite, against 86 K. Temperatures outside 50 to 650 °C count as those ends, and without graphite 9 of the 15 precursors didn't decompose below 650 °C. Most of the processes that grew the metal burn the ligands of Ru, Rh or Ir, and none confirms the model's growth from a chloride, or of a silicide or an aluminide.", "Against the tabulated enthalpies of 26 whole reactions of 12 precursors (halides, carbonyls and RuO₄), for each molecule of precursor, the mean absolute error was 1.57 eV (47% of the mean size) in rev-vdW-DF2, 1.59 (47%) in r²SCAN+rVV10, 1.94 (57%) in optB88-vdW and 1.76 (52%) in RPBE. Every one was too far uphill in every method, so the methods' spread doesn't show this error. VASP repeated three of them in all but RPBE, and was a further 0.05 to 0.36 eV uphill (2% to 13% of the error). In rev-vdW-DF2, 93 differences between them of over 0.3 eV (5.1 on average) were 15% off, and 95% had the right sign. So rev-vdW-DF2 missed our pass mark (0.5 eV and 15%). For 3 that burn two precursors' ligands, the mean absolute error was 5.53 eV (8.9% of the mean size) in rev-vdW-DF2, 4.46 (7.1%) in r²SCAN+rVV10, 5.67 (9.1%) in optB88-vdW and 4.88 (7.8%) in RPBE. So rev-vdW-DF2 missed our pass mark (the same).", "Against 15 barriers of small molecules on Ru, Rh, Ir and NiAl, derived from measurements (three are those of functionals that match molecular beams, one of them RPBE), the mean absolute error was 0.41 eV (46% of the mean size) in rev-vdW-DF2, 0.50 (55%) in r²SCAN+rVV10, 0.35 (39%) in optB88-vdW and 0.16 (18%) in RPBE. On average rev-vdW-DF2 put the 7 from the gas 0.56 eV (77%) too low, the 5 splittings on the surface 0.29 eV (31%) too low and the 3 recombinations 0.28 eV (22%) too high. In rev-vdW-DF2, 29 differences between them of over 0.2 eV (0.87 on average) were 58% off, and 86% had the right sign. So rev-vdW-DF2 missed our pass mark (0.2 eV and 25%, with differences under 50% off and 85% right in sign). RPBE met it. Trends between faces are barely tested. No measured case had a halogen, a precursor or a large ligand, or was on Mo or a silicide.", "Against 9 binding energies of H, O and small molecules on Ru, Rh and Ir, derived from measurements, the mean absolute error was 0.33 eV (29% of the mean size) in rev-vdW-DF2, 0.49 (43%) in r²SCAN+rVV10, 0.33 (29%) in optB88-vdW and 0.29 (25%) in RPBE. In rev-vdW-DF2, all of them were too strong. RPBE's error is mostly that of NH₃ and two alkanes, which it binds too weakly or not at all. In rev-vdW-DF2, 7 differences between them of over 0.2 eV (0.61 on average) were 25% off, and 100% had the right sign. So rev-vdW-DF2 missed our pass mark (0.2 eV and 25%, with differences under 50% off and 85% right in sign). Trends between faces are barely tested. No measured case had a halogen, a precursor or a large ligand, or was on Mo or a compound."], "this_network": {"fragments": 51, "steps": {"with a saddle": 78, "with an estimated top": 4}, "layers": 11}, "how_steps_are_given": "Each functional's list is the reaction energy and the barrier (electronic, in eV), and log10 of the rate constant per second at 200, 300 and 400 °C. All are for the bare face, and count from reactants that lie apart, so crowding changes them. A rate is the constant times each reactant's coverage, and a landing's is for one site at its dose's pressure. The bonds and the prefactor are rev-vdW-DF2's, and the prefactor goes with the electronic barrier at 300 °C. The lists of fastest steps rank only scissions, chosen transfers and desorption, and not additions or most other reverse steps, which may be faster.", "cycle": {"simulation": "rev-vdW-DF2's at 300 °C", "outcome": "self-limited growth, with solid C favoured", "its last cycle's balance for each Ir atom, to two figures, without traces but with side reactions, which an endless supply of gas can make huge": "Ir(CH2CHCH2)3(g) + 99000 HCHO(g) → Ir(s) + 1.3 CH2CCH2(g) + 2.5 C2H4(g) + 0.071 CO2(g) + 0.11 C2H2(g) + 99000 CO(g) + 99000 H2(g) + 0.073 CH4(g)", "route": "One closed route along that cycle's net flows, for one unit of Ir. Others run beside it, so its net reaction needn't be the balance.", "net": {"reaction": "Ir(CH2CHCH2)3(g) + 6 HCHO(g) → Ir(s) + 9/2 C2H4(g) + 6 CO(g) + 9/2 H2(g)", "electronic energy, and free energy at 200, 300 and 400 °C with each gas at 1 bar, in eV": {"rev-vdW-DF2": [2.32, -4.06, -5.18, -6.31], "r²SCAN+rVV10": [2.71, -3.67, -4.8, -5.92], "optB88-vdW": [1.94, -4.44, -5.56, -6.69], "RPBE": [1.26, -5.12, -6.25, -7.37]}, "agreement": "The functionals agree on the sign at 300 °C, where they differ by up to 1.45 eV, or 27% of its mean size.", "by_other_methods": {"about": "Enthalpy at 298 K, partly from measurement. The gases and the solid's free atoms are in each method, in Gaussians, with rev-vdW-DF2's vibrations. The atoms condense by their elements' measured enthalpies of sublimation (CRC Handbook, 2000), and a compound forms from its elements in rev-vdW-DF2. It has no spin–orbit coupling, whose lowering of a heavy atom would put deposition further downhill. No rate or simulation uses it. Against the tabulated enthalpies of 12 reductions of gaseous halides and oxides by H₂, the mean absolute error was 0.46 eV (20% of the mean size) in ωB97M-V, 0.55 (23%) in ωB97M(2) and 0.35 (15%) in CCSD(T). So ωB97M-V missed our pass mark (0.5 eV and 15%). On the 26 reactions by which the slabs' methods were checked, the mean absolute error was 0.72 eV (21% of the mean size) in ωB97M-V, 0.85 (25%) in ωB97M(2) and 0.32 (9.4%) in CCSD(T). On the 3 that burn ligands, the mean absolute error was 1.68 eV (2.7% of the mean size) in ωB97M-V, 1.68 (2.7%) in ωB97M(2) and 0.32 (2.1%) in CCSD(T) (on the 1 that gave a value). No scored case had Rh or Ir.", "enthalpy_at_25_°C_eV": {"CCSD(T)": -0.08, "ωB97M-V": -0.01, "ωB97M(2)": 0.7}}}, "doses": [{"dose": "Ir(CH2CHCH2)3", "sum": "Ir(CH2CHCH2)3(g) → Ir(s) + 3 CHCHC* + 9/2 H2(g)", "steps": [{"step": "Ir(CH2CHCH2)3(g) → Ir(CH2CHCH2)3*", "rev-vdW-DF2": [-1.47, 0.0, 3.7, 3.6, 3.6], "r²SCAN+rVV10": [-1.8, 0.0, 3.7, 3.6, 3.6], "optB88-vdW": [-1.54, 0.0, 3.7, 3.6, 3.6], "RPBE": [0.05, 0.05, -2.1, -1.9, -1.8]}, {"step": "Ir(CH2CHCH2)3* → Ir(CH2CHCH2)2* + CH2CHCH2*", "note": "Its top isn't a converged saddle, but is held where a learned potential's was.", "rev-vdW-DF2": [-3.04, 0.26, 10.5, 10.9, 11.2], "r²SCAN+rVV10": [-3.44, 0.1, 12.3, 12.3, 12.4], "optB88-vdW": [-2.91, 0.38, 9.3, 9.9, 10.3], "RPBE": [-2.09, 1.09, 1.7, 3.6, 5.0], "log10_prefactor": 13.2}, {"step": "Ir(CH2CHCH2)2* → Ir(CH2CHCH2)(CH2CHCH)* + H*", "rev-vdW-DF2": [-0.34, 0.4, 9.6, 10.1, 10.5], "r²SCAN+rVV10": [-0.47, 0.34, 10.3, 10.7, 11.0], "optB88-vdW": [-0.29, 0.51, 8.4, 9.2, 9.7], "RPBE": [-0.25, 0.5, 8.5, 9.2, 9.8], "bonds_at_the_saddle": "C–H 1.48 Å", "log10_prefactor": 13.7}, {"step": "Ir(CH2CHCH2)(CH2CHCH)* → Ir(CH2CHCH2)* + CH2CHCH*", "rev-vdW-DF2": [0.07, 0.47, 8.6, 9.5, 10.1], "r²SCAN+rVV10": [0.1, 0.56, 7.7, 8.7, 9.5], "optB88-vdW": [0.12, 0.48, 8.5, 9.4, 10.1], "RPBE": [-0.21, 0.3, 10.5, 11.1, 11.5], "bonds_at_the_saddle": "Ir–C 2.75 Å", "log10_prefactor": 13.7}, {"step": "Ir(CH2CHCH2)* → Ir(CH2CHCH)* + H*", "rev-vdW-DF2": [0.27, 0.88, 4.0, 5.5, 6.5], "r²SCAN+rVV10": [0.2, 0.84, 4.5, 5.8, 6.8], "optB88-vdW": [0.33, 0.98, 3.0, 4.6, 5.7], "RPBE": [0.59, 1.18, 0.8, 2.8, 4.2], "bonds_at_the_saddle": "C–H 1.45 Å", "log10_prefactor": 13.2}, {"step": "Ir(CH2CHCH)* → Ir* + CH2CHCH*", "rev-vdW-DF2": [0.17, 0.84, 3.4, 4.9, 6.0], "r²SCAN+rVV10": [0.16, 0.88, 3.0, 4.6, 5.7], "optB88-vdW": [0.22, 0.88, 3.0, 4.6, 5.7], "RPBE": [0.46, 1.17, 0.0, 2.1, 3.6], "bonds_at_the_saddle": "Ir–C 2.78 Å", "log10_prefactor": 12.3}, {"step": "CH2CHCH2* → CH2CCH2* + H*", "rev-vdW-DF2": [-0.05, 0.4, 9.6, 10.1, 10.5], "r²SCAN+rVV10": [-0.11, 0.35, 10.1, 10.6, 10.9], "optB88-vdW": [0.02, 0.51, 8.5, 9.2, 9.7], "RPBE": [0.02, 0.49, 8.7, 9.4, 9.8], "bonds_at_the_saddle": "C–H 1.49 Å", "log10_prefactor": 13.6}, {"step": "CH2CCH2* → CH2CCH* + H*", "rev-vdW-DF2": [-0.16, 0.41, 9.6, 10.2, 10.6], "r²SCAN+rVV10": [-0.2, 0.37, 10.0, 10.5, 10.8], "optB88-vdW": [-0.1, 0.5, 8.6, 9.3, 9.8], "RPBE": [-0.1, 0.47, 8.9, 9.6, 10.1], "bonds_at_the_saddle": "C–H 1.45 Å", "log10_prefactor": 13.7}, {"step": "CH2CHCH* → CH2CHC* + H*", "times": "2", "rev-vdW-DF2": [-0.2, 0.31, 10.7, 11.1, 11.4], "r²SCAN+rVV10": [-0.25, 0.27, 11.2, 11.5, 11.8], "optB88-vdW": [-0.16, 0.38, 10.0, 10.6, 11.0], "RPBE": [-0.17, 0.35, 10.4, 10.9, 11.2], "bonds_at_the_saddle": "C–H 1.50 Å", "log10_prefactor": 13.9}, {"step": "CH2CCH* → CH2C* + CH*", "rev-vdW-DF2": [-0.63, 0.81, 4.8, 6.3, 7.3], "r²SCAN+rVV10": [-0.77, 0.75, 5.4, 6.8, 7.7], "optB88-vdW": [-0.58, 0.85, 4.3, 5.9, 7.0], "RPBE": [-0.63, 0.81, 4.8, 6.3, 7.3], "bonds_at_the_saddle": "C–C 2.22 Å", "log10_prefactor": 13.4}, {"step": "CH2CHC* → CHCHC* + H*", "times": "2", "rev-vdW-DF2": [0.11, 0.71, 6.8, 7.9, 8.7], "r²SCAN+rVV10": [0.0, 0.63, 7.6, 8.6, 9.3], "optB88-vdW": [0.18, 0.81, 5.6, 7.0, 7.9], "RPBE": [0.2, 0.8, 5.8, 7.1, 8.0], "bonds_at_the_saddle": "C–H 1.46 Å", "log10_prefactor": 14.1}, {"step": "CH2C* → CHC* + H*", "rev-vdW-DF2": [0.66, 1.44, -0.1, 2.3, 4.0], "r²SCAN+rVV10": [0.58, 1.46, -0.4, 2.0, 3.8], "optB88-vdW": [0.72, 1.5, -0.8, 1.7, 3.5], "RPBE": [0.75, 1.55, -1.3, 1.3, 3.1], "bonds_at_the_saddle": "C–H 1.60 Å", "log10_prefactor": 14.9}, {"step": "CHC* + CH* → CHCHC*", "rev-vdW-DF2": [0.0, 1.27, -0.5, 1.8, 3.4], "r²SCAN+rVV10": [0.08, 1.4, -1.9, 0.7, 2.5], "optB88-vdW": [-0.05, 1.25, -0.3, 2.0, 3.6], "RPBE": [-0.01, 1.27, -0.6, 1.8, 3.4], "bonds_at_the_saddle": "C–C 2.00 Å", "log10_prefactor": 13.0}, {"step": "2 H* → H2*", "times": "9/2", "rev-vdW-DF2": [0.96, 1.01, 4.0, 6.0, 7.3], "r²SCAN+rVV10": [1.18, 1.19, 2.2, 4.4, 6.0], "optB88-vdW": [0.88, 0.95, 4.7, 6.5, 7.8], "RPBE": [0.77, 0.93, 4.9, 6.7, 7.9], "bonds_at_the_saddle": "H–H 0.76 Å", "log10_prefactor": 14.9}, {"step": "H2* → H2(g)", "times": "9/2", "rev-vdW-DF2": [0.05, 0.05, 11.1, 11.0, 11.0], "r²SCAN+rVV10": [0.06, 0.06, 11.0, 10.9, 10.9], "optB88-vdW": [0.06, 0.06, 11.0, 10.9, 10.9], "RPBE": [-0.02, 0.0, 11.8, 11.6, 11.5], "log10_prefactor": 11.4}, {"step": "Ir* → Ir(s)", "reaction_energy_eV": {"rev-vdW-DF2": -1.83, "r²SCAN+rVV10": -1.93, "optB88-vdW": -1.73, "RPBE": -1.72}}]}, {"dose": "HCHO", "sum": "6 HCHO(g) + 3 CHCHC* → 9/2 C2H4(g) + 6 CO(g)", "steps": [{"step": "CHCHC* → CHC* + CH*", "times": "3", "rev-vdW-DF2": [0.0, 1.27, 0.6, 2.9, 4.5], "r²SCAN+rVV10": [-0.08, 1.32, 0.2, 2.5, 4.1], "optB88-vdW": [0.05, 1.3, 0.4, 2.7, 4.3], "RPBE": [0.01, 1.29, 0.5, 2.8, 4.4], "bonds_at_the_saddle": "C–C 2.00 Å", "log10_prefactor": 14.1}, {"step": "HCHO(g) → HCHO*", "times": "6", "rev-vdW-DF2": [-1.08, 0.0, 5.2, 5.1, 5.1], "r²SCAN+rVV10": [-1.33, 0.0, 5.2, 5.1, 5.1], "optB88-vdW": [-1.03, 0.0, 5.2, 5.1, 5.1], "RPBE": [-0.27, 0.0, 2.5, 2.3, 2.1]}, {"step": "HCHO* → HCO* + H*", "times": "6", "rev-vdW-DF2": [-0.62, 0.18, 11.6, 11.8, 12.0], "r²SCAN+rVV10": [-0.71, 0.21, 11.3, 11.6, 11.8], "optB88-vdW": [-0.61, 0.2, 11.4, 11.7, 11.9], "RPBE": [-0.69, 0.14, 12.0, 12.2, 12.3], "bonds_at_the_saddle": "C–H 1.15 Å", "log10_prefactor": 13.5}, {"step": "HCO* → CO* + H*", "times": "6", "rev-vdW-DF2": [-1.07, 0.51, 8.8, 9.6, 10.2], "r²SCAN+rVV10": [-1.16, 0.61, 7.7, 8.8, 9.5], "optB88-vdW": [-1.07, 0.5, 8.9, 9.7, 10.3], "RPBE": [-1.24, 0.36, 10.4, 10.9, 11.3], "bonds_at_the_saddle": "C–H 1.18 Å", "log10_prefactor": 14.1}, {"step": "CHC* + H* → C2H2*", "times": "3", "rev-vdW-DF2": [-0.56, 0.78, 5.0, 6.4, 7.4], "r²SCAN+rVV10": [-0.46, 0.82, 4.5, 6.0, 7.1], "optB88-vdW": [-0.61, 0.83, 4.4, 5.9, 7.0], "RPBE": [-0.61, 0.81, 4.7, 6.1, 7.1], "bonds_at_the_saddle": "C–H 1.48 Å", "log10_prefactor": 13.2}, {"step": "CO* → CO(g)", "times": "6", "rev-vdW-DF2": [2.18, 2.18, -6.5, -2.7, 0.0], "r²SCAN+rVV10": [2.43, 2.43, -9.2, -4.8, -1.8], "optB88-vdW": [2.13, 2.13, -6.0, -2.3, 0.4], "RPBE": [1.8, 1.8, -2.5, 0.7, 2.9], "log10_prefactor": 16.5}, {"step": "2 CH* → C2H2*", "times": "3/2", "rev-vdW-DF2": [0.63, 1.26, -0.6, 1.8, 3.5], "r²SCAN+rVV10": [0.71, 1.31, -1.2, 1.3, 3.0], "optB88-vdW": [0.56, 1.23, -0.3, 2.0, 3.6], "RPBE": [0.58, 1.23, -0.3, 2.0, 3.6], "bonds_at_the_saddle": "C–C 2.33 Å", "log10_prefactor": 12.9}, {"step": "C2H2* + H* → CH2CH*", "times": "9/2", "rev-vdW-DF2": [0.35, 0.67, 5.7, 6.9, 7.8], "r²SCAN+rVV10": [0.48, 0.69, 5.4, 6.7, 7.6], "optB88-vdW": [0.29, 0.71, 5.3, 6.6, 7.5], "RPBE": [0.29, 0.67, 5.7, 6.9, 7.8], "bonds_at_the_saddle": "C–H 1.37 Å", "log10_prefactor": 12.8}, {"step": "CH2CH* + H* → C2H4*", "times": "9/2", "rev-vdW-DF2": [0.17, 0.45, 8.0, 8.8, 9.4], "r²SCAN+rVV10": [0.25, 0.45, 8.0, 8.8, 9.4], "optB88-vdW": [0.08, 0.48, 7.6, 8.5, 9.2], "RPBE": [0.06, 0.45, 8.0, 8.8, 9.4], "bonds_at_the_saddle": "C–H 1.48 Å", "log10_prefactor": 12.7}, {"step": "C2H4* → C2H4(g)", "times": "9/2", "rev-vdW-DF2": [1.39, 1.39, 2.7, 5.1, 6.8], "r²SCAN+rVV10": [1.6, 1.6, 0.4, 3.2, 5.2], "optB88-vdW": [1.35, 1.35, 3.1, 5.5, 7.1], "RPBE": [0.61, 0.61, 11.0, 12.0, 12.7], "log10_prefactor": 17.3}]}]}, "competing_reactions": {"fastest_steps_of_each_reactant_and_ligand": {"Ir(CH2CHCH2)3*": [{"step": "Ir(CH2CHCH2)3* → Ir(CH2CHCH2)2* + CH2CHCH2*", "values": "as above"}, {"step": "Ir(CH2CHCH2)3* → Ir(CH2CHCH2)2(CH2CCH2)* + H*", "rev-vdW-DF2": [-2.81, 0.48, 9.4, 10.1, 10.7], "r²SCAN+rVV10": [-3.15, 0.42, 10.0, 10.6, 11.1], "optB88-vdW": [-2.63, 0.5, 9.1, 9.9, 10.5], "RPBE": [-1.61, 0.49, 9.2, 10.0, 10.5], "bonds_at_the_saddle": "C–H 1.83 Å", "log10_prefactor": 14.3}, {"step": "Ir(CH2CHCH2)3* → Ir(CH2CHCH2)2(CH2CHCH)* + H*", "rev-vdW-DF2": [-2.65, 0.33, 9.6, 10.1, 10.5], "r²SCAN+rVV10": [-3.02, 0.24, 10.6, 10.9, 11.2], "optB88-vdW": [-2.44, 0.4, 8.8, 9.5, 10.0], "RPBE": [-1.4, 0.85, 4.1, 5.6, 6.6], "bonds_at_the_saddle": "C–H 1.40 Å", "log10_prefactor": 13.0}, {"step": "Ir(CH2CHCH2)3* → Ir(CH2CHCH2)3(g)", "rev-vdW-DF2": [1.47, 1.47, 2.5, 5.2, 7.1], "r²SCAN+rVV10": [1.8, 1.8, -1.0, 2.3, 4.6], "optB88-vdW": [1.54, 1.54, 1.8, 4.6, 6.6], "RPBE": [-0.05, 0.0, 13.0, 13.1, 13.1], "log10_prefactor": 18.1}], "HCHO*": [{"step": "HCHO* → HCO* + H*", "values": "as above"}, {"step": "HCHO* → HCHO(g)", "rev-vdW-DF2": [1.08, 1.08, 7.0, 8.8, 10.0], "r²SCAN+rVV10": [1.33, 1.33, 4.3, 6.6, 8.1], "optB88-vdW": [1.03, 1.03, 7.5, 9.2, 10.4], "RPBE": [0.27, 0.27, 13.0, 13.1, 13.1], "log10_prefactor": 18.3}, {"step": "HCHO* → CH2* + O*", "rev-vdW-DF2": [-0.17, 0.98, 3.4, 5.2, 6.4], "r²SCAN+rVV10": [-0.21, 1.03, 2.9, 4.8, 6.1], "optB88-vdW": [-0.15, 0.95, 3.8, 5.5, 6.6], "RPBE": [-0.14, 0.98, 3.5, 5.2, 6.4], "bonds_at_the_saddle": "C–O 2.16 Å", "log10_prefactor": 13.8}], "CH2CHCH2*": [{"step": "CH2CHCH2* → CH2CCH2* + H*", "values": "as above"}, {"step": "CH2CHCH2* → CH2CHCH* + H*", "rev-vdW-DF2": [-0.1, 0.47, 8.6, 9.2, 9.7], "r²SCAN+rVV10": [-0.18, 0.43, 9.0, 9.6, 10.0], "optB88-vdW": [-0.02, 0.59, 7.3, 8.2, 8.8], "RPBE": [-0.01, 0.57, 7.5, 8.3, 8.9], "bonds_at_the_saddle": "C–H 1.47 Å", "log10_prefactor": 13.3}]}, "the_precursor_alone": {"about": "One dose and purge of the precursor on the clean face at 400 °C, in rev-vdW-DF2's simulation.", "gases_given_off_less_taken_up_per_nm2": {"H2(g)": 6.5, "Ir(CH2CHCH2)3(g)": -1.4, "C2H2(g)": 1.1}, "left_on_each_nm2": {"CHCHC*": 2.8, "C*": 0.86, "CH*": 0.49, "C2*": 0.38, "CHC*": 0.086}, "one_of_its_routes": "Ir(CH2CHCH2)3(g) → Ir(s) + 3 CHCHC* + 9/2 H2(g)", "steps": [{"step": "Ir(CH2CHCH2)3(g) → Ir(CH2CHCH2)3*", "values": "as above"}, {"step": "Ir(CH2CHCH2)3* → Ir(CH2CHCH2)2* + CH2CHCH2*", "values": "as above"}, {"step": "Ir(CH2CHCH2)2* → Ir(CH2CHCH2)(CH2CHCH)* + H*", "values": "as above"}, {"step": "Ir(CH2CHCH2)(CH2CHCH)* → Ir(CH2CHCH2)* + CH2CHCH*", "values": "as above"}, {"step": "Ir(CH2CHCH2)* → Ir(CH2CHCH)* + H*", "values": "as above"}, {"step": "Ir(CH2CHCH)* → Ir* + CH2CHCH*", "values": "as above"}, {"step": "CH2CHCH2* → CH2CCH2* + H*", "values": "as above"}, {"step": "CH2CCH2* → CH2CCH* + H*", "values": "as above"}, {"step": "CH2CHCH* → CH2CHC* + H*", "times": "2", "values": "as above"}, {"step": "CH2CCH* → CH2C* + CH*", "values": "as above"}, {"step": "CH2CHC* → CHCHC* + H*", "times": "2", "values": "as above"}, {"step": "CH2C* → CHC* + H*", "values": "as above"}, {"step": "CHC* + CH* → CHCHC*", "values": "as above"}, {"step": "2 H* → H2*", "times": "9/2", "values": "as above"}, {"step": "H2* → H2(g)", "times": "9/2", "values": "as above"}, {"step": "Ir* → Ir(s)", "values": "as above"}]}, "by_thermodynamics": {"about": "Each reactant's most favourable overall reaction by itself or with the film, whatever its rate, among the calculated solids and this network's gases, by rev-vdW-DF2's free energy at 300 °C.", "Ir(CH2CHCH2)3": {"reaction": "Ir(CH2CHCH2)3(g) → Ir(s) + 21/4 C(s) + 15/4 CH4(g)", "electronic energy, and free energy at 200, 300 and 400 °C with each gas at 1 bar, in eV": {"rev-vdW-DF2": [-5.59, -7.32, -7.64, -7.96], "r²SCAN+rVV10": [-5.74, -7.47, -7.79, -8.11], "optB88-vdW": [-5.63, -7.36, -7.69, -8.0], "RPBE": [-5.03, -6.76, -7.09, -7.4]}, "agreement": "The functionals agree on the sign at 300 °C, where they differ by up to 0.70 eV, or 9% of its mean size."}, "HCHO": {"reaction": "HCHO(g) → 1/2 CO2(g) + 1/2 CH4(g)", "electronic energy, and free energy at 200, 300 and 400 °C with each gas at 1 bar, in eV": {"rev-vdW-DF2": [-1.35, -1.21, -1.19, -1.17], "r²SCAN+rVV10": [-1.45, -1.31, -1.29, -1.28], "optB88-vdW": [-1.33, -1.19, -1.17, -1.15], "RPBE": [-1.36, -1.22, -1.21, -1.19]}, "agreement": "The functionals agree on the sign at 300 °C, where they differ by up to 0.12 eV, or 10% of its mean size."}}, "decomposition_in_the_gas": {"method": "Single points in Gaussian bases in our DFT code, on PBE0-D3(BJ) structures, for the single steps that a search with the learned potential OrbMol-v2 found likeliest. Saddles have transition-state theory's rates, and bonds that break without one a ceiling, from rejoining at every collision. The rates are for 10 Pa of the vapour in 100 Pa of N2, and are forward ones alone, so less is lost where the products rejoin. Surfaces, chains and routes of several steps aren't counted, and can be far faster. Against 5 measured rates of silanes' and aluminium alkyls' eliminations at high pressure, the rates were off by a mean factor of 18.1 in ωB97M-V, 19.8 in PBE0-D3(BJ) and 86.0 in r²SCAN-D4. As free-energy barriers, in ωB97M-V, 8 differences between them of over 0.2 eV (0.68 on average) were 29% off, and 100% had the right sign. So ωB97M-V missed our pass mark (tenfold, with differences under 50% off and 85% right in sign). No transition metal's rate was checked, nor the slowing at low pressure. These rates aren't in the simulation.", "Ir(CH2CHCH2)3": {"no_result": "It isn't given here."}, "HCHO": {"fastest_at_400_°C": "HCHO → CO + H2", "log10 of the calculated channels' forward rate per second at 200, 300 and 400 °C": {"ωB97M-V": [-27.2, -20.6, -16.0], "PBE0-D3(BJ)": [-26.6, -20.1, -15.5], "r²SCAN-D4": [-25.1, -18.9, -14.5], "ωB97M(2)": [-28.1, -21.3, -16.5], "CCSD(T)": [-27.1, -20.5, -15.9]}}}}, "simulated_growth": {"about": "Simulated every 25 °C. Growth is the metal's atoms a nm² in the last cycle, and counts from 0.15. It's unlimited, as in chemical vapour deposition, if it's over 30 or if a dose of the precursor by itself still deposits over a quarter as much after 200 to 1,900 s of it, on the shared steps, which lack any traps or routes that this cycle's add. That deposit may then still be changing, by tenfold or more. What one reactant deposits otherwise is named at about that share, and etching is a net loss of the metal. Such rates assume an endless supply of gas. Self-limited growth needn't be saturated, since the cycle may clear the residues that stop a reactant by itself. A window is where growth is self-limited, the metal's share of the deposit is within 9 at.% of the film's, the precursor doesn't go on depositing with its residues, and no foreign solid is named. One is named only if it's favoured at the end of every dose (in unlimited growth, of the precursor's), among the elements and the incomplete set of compounds, nearly all binary, that were calculated. The face also has to hold over one atom a nm² of each of its foreign elements, even if only in whole ligands, so a solid may be favoured within a window too. Of several, the one that gains most for each of its atoms is named, though another may be more stable. Wherever growth passed those tests as self-limited, up to five cycles were also run with the precursor's dose 100 times as long, and likewise with that of any co-reactant with Al or Zn. The precursor's part of a deposit is its metal, and that co-reactant's is all the rest. Unless that part was then under 4.5 atoms a nm², or under 7.5 times the usual growth, whole runs followed with the dose 10 and 100 times as long, and one that swings gives its mean. A rise from one length to the next is steep if each usual dose's length adds over 0.15 atoms a nm², and over a quarter of the usual growth. Growth doesn't count as self-limited where that part passes 45 atoms a nm² (80 for the precursor on a metal, with a co-reactant of Si or B, or with one of Al or Zn where the precursor alone deposits under 0.15) with or after a steep rise, even if it then levels off. Where the hundredfold dose gave under 45, but over 13.5 and over 22.5 times the usual growth, a dose 1,000 times as long was run too, which counts only if its own rise is steep. All those runs start from the clean face, which a longer dose can poison sooner, so a rise can be missed. The amounts are given up to 400 °C, and not for the further runs. All four functionals put every checked deposition from a halide, a carbonyl or RuO4 too far uphill, by about half of its enthalpy's mean size, so a lack of growth, or etching, may be false even where they agree.", "doubt": "As the precursor lands, a ligand already lets go of much of its hold on the metal, so its binding includes that, and its first barriers aren't those of the whole molecule. Whether a search finds such a form is partly chance, and can make similar precursors' binding differ by over 2 eV. The precursor's carbon has no sink in the model's main runs, so any that stays shuts the face, and limits the growth by assumption. A lack of deposition by the precursor alone, or a window's upper end, is therefore no sign that it's stable. In the other limit, if its carbon can also become graphite with no barrier, which may be too easy, the precursor alone first goes on depositing at 200 °C in rev-vdW-DF2. Only bare C atoms and chains become graphite, so any other fragments can jam the face, and delay that by over 100 K.", "rev-vdW-DF2": {"outcomes": {"50 to 175 °C": "no growth of Ir, with solid C favoured", "200 to 400 °C": "self-limited growth, with solid C favoured", "425 to 650 °C": "unlimited growth, with solid C favoured"}, "°C": [100, 150, 200, 250, 300, 350, 400], "Ir in a cycle": [0.01, 0.0098, 0.4, 0.88, 1.1, 1.3, 1.3], "Ir from the precursor alone, with no sink for its carbon": [0, 0, 0.0084, 0.017, 0.035, 0.084, 0.23], "Ir from the precursor alone, if its residues can form solids, and its carbon graphite, with no barrier": [0, 0, 2.0, 4.4, 37, 570, 6700], "atoms a nm² in a cycle with longer doses of Ir(CH2CHCH2)3": {"375 °C": {"times as long": [1, 10, 100], "Ir": [1.3, 2.3, 13]}, "400 °C": {"times as long": [1, 10, 100], "Ir": [1.3, 3.0, 20]}}, "C left in broken ligands by its first dose": [9.0, 12, 12, 12, 12, 11, 10], "at_175_°C_where_the_cycles_give_no_growth": {"left_on_each_nm2": {"CH*": 5.0, "CCO*": 2.0, "CH3C*": 1.6, "CO*": 0.28}, "most_limiting_step": "Ir(CH2CHCH2)3* → Ir(CH2CHCH2)2* + CH2CHCH2*, in the dose and purge of Ir(CH2CHCH2)3. Its barrier on the bare face is 0.26 eV. Made ten times faster both ways, it raises the growth a few cycles later from 0.073 to 0.14, the most of 30 tried that pile up no residue. Over the last 20 of 200 more cycles the mean growth is 0.14 with that haste, and 0.073 without."}}, "r²SCAN+rVV10": {"outcomes": {"50 °C": "no growth of Ir", "75 to 125 °C": "no growth of Ir, with solid C favoured", "150 °C": "self-limited growth, with solid C favoured", "175 °C": "no growth of Ir, with solid C favoured", "200 to 300 °C": "self-limited growth, with solid C favoured", "325 to 650 °C": "unlimited growth, with solid C favoured"}, "°C": [100, 150, 200, 250, 300, 350, 400], "Ir in a cycle": [0.0068, 0.24, 0.22, 1.2, 1.7, 1.9, 2.2], "Ir from the precursor alone, with no sink for its carbon": [0.028, 0, 0, 0.026, 0.2, 0.69, 1.1], "Ir from the precursor alone, if its residues can form solids, and its carbon graphite, with no barrier": [0.028, 0, 0, 1.7, 4.9, 49, 570], "atoms a nm² in a cycle with longer doses of Ir(CH2CHCH2)3": {"300 °C": {"times as long": [1, 10, 100], "Ir": [1.7, 3.4, 20]}}, "still_changing_in_the_last_cycle": "150 °C", "earlier_cycles_that_did_grow_where_the_last_doesn't,_if_ten_or_more": {"175 °C": 51}, "C left in broken ligands by its first dose": [8.7, 12, 13, 12, 12, 12, 12], "at_125_°C_where_the_cycles_give_no_growth": {"left_on_each_nm2": {"CO*": 9.2, "H*": 1.7, "CH3C*": 0.41, "CCO*": 0.16}, "most_limiting_step": "CO* → CO(g), in the dose and purge of HCHO. Its barrier on the bare face is 2.43 eV. Made ten times faster both ways, it raises the growth a few cycles later from 0.11 to 0.41, the most of 18 tried that pile up no residue. Over the last 20 of 200 more cycles the mean growth is 0.4 with that haste, and 0.1 without."}}, "optB88-vdW": {"outcomes": {"50 to 175 °C": "no growth of Ir, with solid C favoured", "200 to 375 °C": "self-limited growth, with solid C favoured", "400 to 650 °C": "unlimited growth, with solid C favoured"}, "°C": [100, 150, 200, 250, 300, 350, 400], "Ir in a cycle": [0, 0.0054, 0.45, 1.0, 1.2, 1.3, 1.6], "Ir from the precursor alone, with no sink for its carbon": [0, 0, 0, 0.0094, 0.035, 0.14, 0.59], "Ir from the precursor alone, if its residues can form solids, and its carbon graphite, with no barrier": [0, 0.0062, 0.85, 4.1, 30, 450, 5000], "atoms a nm² in a cycle with longer doses of Ir(CH2CHCH2)3": {"350 °C": {"times as long": [1, 10, 100], "Ir": [1.3, 2.4, 13]}, "375 °C": {"times as long": [1, 10, 100], "Ir": [1.4, 3.4, 24]}}, "C left in broken ligands by its first dose": [8.8, 12, 12, 12, 12, 11, 9.3], "at_175_°C_where_the_cycles_give_no_growth": {"left_on_each_nm2": {"CH3C*": 3.5, "CH*": 3.0, "CH2C*": 0.51, "CCO*": 0.5}, "most_limiting_step": "CHC* + CH* → CHCHC*, in the dose and purge of Ir(CH2CHCH2)3. Its barrier on the bare face is 1.25 eV. Made ten times faster both ways, it raises the growth a few cycles later from 0.059 to 0.093, the most of 28 tried that pile up no residue. Over the last 20 of 200 more cycles the mean growth is 0.1 with that haste, and 0.059 without."}}, "RPBE": {"outcomes": {"50 to 225 °C": "no growth of Ir, with solid C favoured", "250 to 375 °C": "no growth of Ir", "400 to 650 °C": "no growth of Ir, with solid C favoured"}, "°C": [100, 150, 200, 250, 300, 350, 400], "Ir in a cycle": [0, 0, 0, 0, 0, 0, 0], "Ir from the precursor alone, with no sink for its carbon": [0, 0, 0, 0, 0, 0, 0], "Ir from the precursor alone, if its residues can form solids, and its carbon graphite, with no barrier": [0, 0, 0, 0, 0, 0, 0], "C left in broken ligands by its first dose": [0, 0, 0, 0, 0, 0.0058, 0.012], "at_400_°C_where_the_cycles_give_no_growth": {"left_on_each_nm2": {"C*": 1.1}, "most_limiting_step": "The face is still slowly filling with C, of which the doses remove less than they bring."}}, "rev-vdW-DF2, if every adsorbate crowds every other": {"50 to 75 °C": "no growth of Ir", "100 to 200 °C": "no growth of Ir, with solid C favoured", "225 to 375 °C": "self-limited growth, with solid C favoured", "400 to 650 °C": "unlimited growth, with solid C favoured"}}, "one_simulated_cycle": {"about": "Cycle 3 of rev-vdW-DF2's simulation at 300 °C, on each nm². Only the largest amounts are given.", "doses": [{"dose": "Ir(CH2CHCH2)3", "gases_given_off_less_taken_up": {"H2(g)": 4.2, "CO(g)": 1.6, "Ir(CH2CHCH2)3(g)": -1.1, "C2H2(g)": 0.051, "CH2CCH2(g)": 0.0059}, "left_after_its_purge": {"CHCHC*": 3.7, "CH*": 0.54}}, {"dose": "HCHO", "gases_given_off_less_taken_up": {"HCHO(g)": -100000, "CO(g)": 100000, "H2(g)": 100000, "C2H4(g)": 2.6, "CH2CCH2(g)": 1.4, "CH4(g)": 0.078, "CO2(g)": 0.075}, "left_after_its_purge": {"C*": 1.8, "CO*": 1.6, "CH*": 0.35}}]}, "simulated_window_up_to_400_°C": {"rev-vdW-DF2": "none", "r²SCAN+rVV10": "none", "optB88-vdW": "none", "RPBE": "none", "agreement": "No functional has one.", "rev-vdW-DF2, if every adsorbate crowds every other": "none", "self-limited growth, without the window's other conditions": {"rev-vdW-DF2": "200 to 400 °C", "r²SCAN+rVV10": "150 and 200 to 300 °C", "optB88-vdW": "200 to 375 °C", "RPBE": "none"}}}